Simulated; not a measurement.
{"formula": "Si2ON2", "space_group": "Cmc2_1", "property": "refractive index and optical absorption", "method": {"name": "r²SCAN by independent particles, moved to HSE06's gap, without excitons, local fields, phonons or spin–orbit coupling", "program": "dft", "known_error": "In our tests on 54 crystals with direct gaps over 1.2 eV, it missed the refractive index measured below the gap by 3% on average, while Abbe numbers were about a quarter too high, and absorption near the edge was often only half the measured."}, "notes": ["The onsets share the error of HSE06's gap. In our tests on 19 crystals other than halides to which it gave over 6 eV, HSE06 missed the measured gap, mostly an edge of absorption, by 0.65 eV on average, and was usually too narrow.", "The remaining notes are on the crystal's structure and ground state.", "The gap in r²SCAN is typically 20 to 30% too narrow, by our tests."], "structure": {"cell": {"a": 8.885, "b": 5.502, "c": 4.856}, "sites": [["Si", "8b", 0.1768, 0.1506, 0], ["O", "4a", 0, 0.2108, 0.0513], ["N", "8b", 0.2183, 0.1241, 0.6552]], "relaxed_in": "r²SCAN", "starting_structure": "a measured one from the Crystallography Open Database"}, "values": {"refractive_index_at_long_wavelengths": 1.75, "electronic_permittivity": 3.07, "refractive_index_at_589_nm": 1.77, "refractive_index_at_589_nm_by_polarisation": {"along a": 1.72, "along b": 1.78, "along c": 1.8}, "birefringence_at_long_wavelengths": 0.079, "birefringence_at_589_nm": 0.083, "abbe_number": 64, "onset_of_direct_absorption_at_1_per_μm_eV": 7.77, "onset_above_band_gap_eV": 1.16, "onset_of_direct_absorption_at_10_per_μm_eV": 8.29, "direct_absorption_at_589_nm_per_μm": 0, "efficiency_of_an_ideal_solar_cell_0.5_μm_thick_by_direct_absorption_percent": 0.0}, "measured": ["Measured: refractive index 1.855 (sinoite, at 589 nm, greatest principal value).", "Measured: refractive index 1.74 (at 589 nm, least principal value).", "Measured: refractive index 1.855 (sinoite, at 589 nm, middle principal value).", "Measured: refractive index 1.74 (sinoite, at 589 nm, least principal value).", "Measured: refractive index 1.855 (at 589 nm, middle principal value)."], "ground_state": {"method": "r²SCAN", "program": "dft", "energy_above_hull_meV_per_atom": 0, "magnetic_order": "none"}, "notes_on_the_results": {"notes": ["Every transition is moved up by 1.00 eV, which makes the least direct gap 6.61 eV, as in HSE06. That is also its band gap.", "The transition across r²SCAN's least direct gap, at Γ, is weak: its Kane energy 2|p|²/m is 0.24 eV, as a mean over polarisations (0.00 along a, 0.00 along b and 0.71 along c). The first transition at that point whose mean Kane energy is 1 eV or more lies 1.78 eV higher.", "Direct absorption that is under 1 per μm, but can still matter in a thick piece, begins at the least direct gap of 6.61 eV.", "Some polarisation reaches 1 per μm at 7.59 eV, and at 7.80 eV all of them do, a spread of 0.21 eV. By axis, it is first reached at 7.80 eV along a, 7.59 eV along b and 7.64 eV along c.", "Up to 14 eV, the mean ε₂, smoothed, has peaks of 4.3 at 9.3 eV, 4.7 at 11.0 eV and 4.9 at 12.8 eV."]}, "run_times": {"this_property": ["HSE06 single point (10 atoms, 60 k-points): 19 s on 16 vCPUs (AMD EPYC).", "r²SCAN single point with independent-particle optics, 2 runs (10 atoms, 150 k-points): 17 s (1 k-point for the optics, 20 empty bands) and 3.9 min (30 empty bands) on 4 vCPUs (AMD EPYC).", "Together these used 22 vCPU-minutes."]}}